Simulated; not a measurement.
{"formula": "YbIn3", "space_group": "Pm-3m", "property": "the elastic constants, and the bulk, shear and Young's moduli, in a hybrid", "method": {"name": "small strains in a hybrid, starting from the crystal as relaxed in HSEsol", "program": "dft", "run_in": "HSEsol", "as_run": ["The DFT code strained the relaxed crystal in HSEsol. Its stresses are corrected for a coarse k-mesh by runs of r²SCAN. r²SCAN has next to no gap there, so a second coarse mesh checks that correction."], "in_general": "The crystal is strained slightly along each independent direction, in the hybrid that relaxed it and its own magnetic order. Each cell's atoms are relaxed on a coarse k-mesh, and r²SCAN's change of stress on a fine one corrects for that, except in a magnetic or correlated insulator, or where a strain nearly closes r²SCAN's gap. The moduli are Hill's means at 0 K. The DFT code relaxes the crystal and each strained cell's atoms, and gives the stresses. Our own scripts combine them and fit the constants."}, "values": {"bulk_modulus_in_GPa": 47, "shear_modulus_in_GPa": 32, "Young's_modulus_in_GPa": 79}, "structure": {"cell": {"a": 4.599}, "sites": [["Yb", "1a", 0, 0, 0], ["In", "3c", 0, 0.5, 0.5]], "relaxed_in": "HSEsol", "starting_structure": "a measured one from the Crystallography Open Database"}, "notes_on_the_results": {"notes": ["The DFT code strained the relaxed crystal in HSEsol. Its stresses are corrected for a coarse k-mesh by runs of r²SCAN. r²SCAN has next to no gap there, so a second coarse mesh checks that correction.", "Elastic constants in GPa (atoms relaxed under strains of about 2%): C₁₁ = 82.3, C₁₂ = 29.5, C₄₄ = 37.1.", "A polycrystal, by Hill's mean: bulk modulus 47.1 GPa, shear modulus 32.4 GPa, Young's modulus 79.0 GPa, Poisson's ratio 0.22.", "With 500 k-points on the coarse mesh in place of 256, the bulk and shear moduli are 47.5 and 34.1 GPa, and single strains' stiffnesses move by up to 9%.", "Held at HSEsol's lattice and not its own, and with its atoms relaxed, r²SCAN gives a bulk modulus of 52.9 GPa and a shear modulus of 33.8 GPa."], "on_the_method": {"caveats": ["With 500 k-points on the coarse mesh in place of 256, the bulk and shear moduli are 47.5 and 34.1 GPa, and single strains' stiffnesses move by up to 9%."]}}, "run_times": {"this_calculation": ["r²SCAN relaxation in a fixed cell for the elastic constants, 3 runs (4 atoms, 16×16×16 k-mesh, 1 step): 13 to 40 s each on 16 vCPUs, summing to 71 s.", "HSEsol relaxation in a fixed cell for the elastic constants, 2 runs (4 atoms, 256 k-points, 1 step): 27 s to 2.1 min each on 16 vCPUs.", "r²SCAN single point for the elastic constants, 4 runs (4 atoms): from 6 s (256 k-points) to 8 s (500 k-points) on 4 vCPUs (AMD EPYC), summing to 28 s.", "r²SCAN single point for the elastic constants, 2 runs (4 atoms, 16×16×16 k-mesh): 16 s each on 16 vCPUs (AMD EPYC).", "HSEsol single point for the elastic constants, 2 runs (4 atoms, 500 k-points): 58 s to 3.9 min each on 16 vCPUs.", "Together these used 2.4 vCPU-hours."]}}